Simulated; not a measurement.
{"material": "amorphous Zn₄₀In₂₈Sn₂₅Ga₇ oxide", "nominal_atomic_percent": {"Ga": 2.89, "In": 11.55, "O": 58.76, "Sn": 10.31, "Zn": 16.49}, "how_its_cells_were_made": "The learned potential PET-MAD-S 1.6 cooled 6 melts of about 97 atoms (starting temperature 3300 to 4100 K) at 73 to 91 K/ps, with its pressure corrected to DFT's, to 45% of their starting temperature, and then to 300 K in a few ps. VASP, in r²SCAN+rVV10 without spin, then relaxed each glass's atoms and volume at 0 K. Springs kept the hot anions from pairing. So fast a quench leaves more disorder than a real glass has, and the composition may really crystallise or unmix.", "cell": "Number 1 of 6. One cell's values scatter about the glass's.", "atoms_in_the_cell": {"Ga": 3, "In": 11, "O": 57, "Sn": 10, "Zn": 16}, "structure": {"method": "A learned potential's quench, last relaxed in r²SCAN+rVV10 by our DFT code.", "cubic_cell_side_angstrom": 10.744, "positions_angstrom": {"Ga": [[6.85, 2.36, 2.98], [9.15, 3.92, 1.99], [0.87, 7.03, 3.43]], "In": [[10.0, 2.26, 7.22], [10.73, 0.29, 10.0], [0.41, 7.55, 8.41], [10.54, 5.14, 5.38], [7.79, 0.68, 5.4], [3.61, 7.16, 2.31], [8.25, 9.73, 8.15], [3.32, 5.8, 10.23], [6.29, 8.24, 1.07], [2.52, 0.68, 7.92], [10.33, 9.31, 5.65]], "O": [[4.86, 4.16, 10.03], [8.81, 5.37, 6.51], [6.33, 1.62, 10.0], [2.71, 2.55, 0.99], [6.47, 3.74, 4.12], [3.77, 9.72, 8.15], [3.87, 3.83, 6.52], [3.88, 5.97, 8.08], [5.04, 6.41, 0.84], [10.57, 8.9, 10.05], [6.25, 0.89, 4.03], [4.21, 8.66, 5.67], [7.81, 3.93, 0.72], [2.61, 8.6, 1.11], [3.29, 0.22, 3.27], [0.95, 2.31, 3.38], [1.23, 6.24, 6.83], [6.73, 3.22, 7.64], [3.02, 0.74, 5.9], [5.07, 8.73, 2.79], [0.8, 10.45, 4.34], [0.68, 1.42, 8.38], [5.16, 8.56, 10.1], [10.21, 7.32, 4.66], [1.54, 9.05, 6.57], [9.0, 10.34, 4.06], [8.8, 2.53, 5.56], [0.8, 3.55, 6.39], [5.47, 2.07, 1.83], [10.0, 6.17, 9.58], [6.85, 5.74, 9.08], [0.06, 3.9, 1.19], [7.44, 7.66, 4.48], [2.29, 8.06, 3.75], [7.88, 6.95, 1.37], [3.96, 1.93, 8.76], [1.87, 4.48, 9.32], [6.75, 8.31, 7.26], [9.49, 8.18, 7.27], [0.31, 0.14, 1.45], [3.36, 3.5, 3.69], [6.01, 5.43, 6.13], [1.15, 5.25, 3.76], [9.08, 5.06, 3.45], [10.45, 7.53, 2.06], [2.03, 0.03, 10.06], [6.92, 10.18, 1.63], [2.43, 5.61, 1.39], [4.2, 0.17, 0.62], [8.72, 2.17, 2.62], [7.74, 8.76, 9.97], [9.39, 0.13, 6.78], [9.43, 3.48, 8.9], [4.54, 6.23, 3.9], [6.63, 0.22, 7.11], [2.37, 7.63, 9.28], [8.76, 0.69, 9.58]], "Sn": [[2.22, 4.6, 7.39], [3.36, 9.3, 10.12], [2.63, 9.74, 4.88], [1.82, 3.9, 2.3], [5.44, 4.68, 7.96], [5.16, 0.05, 2.48], [8.75, 7.02, 3.17], [4.73, 4.51, 4.75], [4.48, 2.21, 10.73], [10.3, 0.86, 3.19]], "Zn": [[9.16, 7.56, 10.68], [0.73, 8.85, 1.06], [7.9, 7.08, 6.31], [6.39, 5.13, 0.35], [7.53, 3.99, 5.82], [7.94, 2.7, 9.84], [5.74, 1.6, 8.07], [0.09, 4.38, 10.05], [5.3, 9.61, 6.96], [7.33, 0.09, 10.71], [8.66, 5.25, 8.47], [2.6, 1.92, 4.48], [5.53, 7.76, 4.54], [3.06, 7.87, 7.3], [6.35, 7.6, 8.98], [2.3, 0.65, 1.44]]}}, "density": {"method": "The volume that VASP's r²SCAN+rVV10 gave after the learned potential's quench.", "known_error": "It was 4% from the measured density (root mean square) in 45 oxide glasses and dense films.", "g_per_cm3": 6.18}, "thermal_conductivity": {"method": "Calculated by the harmonic theory of Allen and Feldman, in r²SCAN+rVV10 without spin, by our plane-wave PAW DFT code. That relaxed the cell's atoms again at its volume, to 0.003 eV/Å, and found its force constants by perturbation theory, at 500 eV and Γ. They were interpolated to 4×4×4 wavevectors, with the long-ranged forces of the Born charges. A mode's diffusivity sums its couplings to the others by the heat flux, and we gave that sum's delta function a Gaussian's standard deviation of 1 meV, which is four spacings of the lower half of the modes. The modes have Bose–Einstein statistics, and the structure is frozen at every temperature. Anharmonicity, the long free paths of sound waves, any electrons' heat and a film's interfaces are left out.", "known_error": "It usually reads low, and it failed its check on films. For about 55 bulk oxide glasses at room temperature, it gave a median 0.8 of the measured value, and 0.65 to 1.1 for eight in ten. About a quarter of those were measured as diffusivities, which we multiplied by our own heat capacities. For 19 oxide and nitride films the median was 0.8 too, but that range was 0.5 to 1.6, and it predicted the changes between one laboratory's films no better than assuming none. In–Zn and In–Ga–Zn oxides read 0.45 to 0.75, and no oxide of Hf or Zr could be checked. Other temperatures are nearly unchecked, and the cold values can be much lower still, as Si₃N₄'s was at 100 K.", "at_300_k_w_per_m_k": 0.77, "along_x_y_and_z_at_300_k_w_per_m_k": [0.832, 0.721, 0.757], "by_temperature_w_per_m_k": {"100 K": 0.445, "150 K": 0.577, "200 K": 0.666, "250 K": 0.728, "300 K": 0.77, "400 K": 0.822, "500 K": 0.85, "600 K": 0.866}}, "dielectric_response": {"method": "Perturbation theory in r²SCAN+rVV10 by our DFT code, on a shifted 2×2×2 mesh, with the ions' part from the harmonic modes at Γ. One soft mode can dominate that part in a cell.", "known_error": "These weren't themselves checked against measurements. In 356 oxide cells both constants were a median 2% above those of a method in VASP, whose static constant erred by about 25% against measured oxides. That one was 1.6 to 1.8 times too high for five of nine films with much La or Zr, and only 0.4 to 0.6 of the four highest measured constants, those of Nb₂O₅, SrTa₂O₆, LaLuO₃ and a bismuth borate.", "electronic_dielectric_constant": 4.2, "static_dielectric_constant": 13.5, "mean_born_charges_e": {"Ga": 2.88, "In": 3.22, "O": -2.07, "Sn": 3.97, "Zn": 2.15}}, "run_times": ["r²SCAN+rVV10 relaxation, perturbation theory with a field and Allen–Feldman sums in our DFT code (97 atoms): 671 s on 16 vCPUs (AMD EPYC)."]}